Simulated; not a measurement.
{"formula": "SrO2", "space_group": "P4_2/mnm", "property": "lattice thermal conductivity", "of": {"temperature_K": 300}, "method": {"name": "harmonic phonons by finite displacements in r²SCAN", "program": "Our DFT code for the forces and phonopy 4.13 for the interpolation, with our own scripts for the force constants and sums", "known_error": "In our tests of r²SCAN, 11 of 136 crystals with a measured structure had an imaginary mode, and in 7 crystals whose lowest mode was at 20i to 73i cm⁻¹, VASP's lay within 9 cm⁻¹ of it."}, "notes": ["The remaining notes are on the crystal's structure and ground state.", "The gap in r²SCAN is typically 20 to 30% too narrow, by our tests."], "caution": "Some of these results are doubtful; see the notes after them.", "values": {"conductivity_W_per_m_K": null}, "structure": {"cell": {"a": 4.335, "c": 4.87}, "sites": [["Sr", "2a", 0, 0, 0], ["O", "4f", 0.381, 0.381, 0]], "relaxed_in": "r²SCAN", "starting_structure": "a calculated one from the Open Quantum Materials Database"}, "ground_state": {"method": "r²SCAN", "program": "our DFT code", "energy_above_hull_meV_per_atom": 84, "magnetic_order": "none"}, "notes_on_the_results": {"notes": ["No conductivity was calculated, since the Boltzmann equation needs every phonon to be real.", "There are imaginary modes at 18 of the 18 wavevectors that were calculated. The lowest calculated mode is 162i cm⁻¹ at A. It has 100% of its kinetic energy on O, and moves the atoms mostly perpendicular to c. O moves furthest. So the crystal would distort at 0 K, unless zero-point motion prevents it. Heat can make such a structure stable, which harmonic phonons can't show.", "The remaining notes are on the crystal's structure and ground state.", "The crystal lies 84 meV per atom above another structure of this formula, one from OQMD in space group C2/c.", "Another structure of this formula, a measured one (COD 1010114) in space group I4/mmm, lies 74 meV per atom below the crystal."]}, "run_times": {"this_property": ["Our DFT code, r²SCAN single point, 59 runs: from 7 s (6 atoms, 128 k-points) to 58 s (24 atoms, 32 k-points) on 4 vCPUs (Intel Xeon), summing to 33 min.", "Our DFT code, r²SCAN DFPT permittivity and Born charges with their ground state (6 atoms, 96 k-points, further k-points of its own for the field's response): 16 s on 4 vCPUs (Intel Xeon).", "phonopy, phonon spectrum and thermal properties from given force constants (6 atoms): 3 s on 4 vCPUs (AMD EPYC).", "phonopy, phonon density of states from given force constants (6 atoms): 3 s on 4 vCPUs (AMD EPYC).", "Together these used 2.2 vCPU-hours."]}}